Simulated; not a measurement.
{"formula": "GaAs", "space_group": "F-43m", "property": "the elastic constants, and the bulk, shear and Young's moduli", "method": {"name": "small strains, starting from the crystal as relaxed in revTPSS", "program": "VASP 6.6.1", "run_in": "revTPSS", "as_run": ["VASP strained the relaxed crystal, in revTPSS."], "in_general": "The cell is strained slightly along each independent direction, its atoms are relaxed, and the elastic constants are read from the stresses, in the ground state's own method and magnetic order. The moduli are Hill's means for a dense polycrystal at 0 K. They say how a perfect crystal gives at first, and nothing of when it yields or breaks. Our DFT code, VASP or ABINIT gives the forces and stresses, and our own scripts fit the constants to them. Outside our DFT code they also relax the atoms, and they correct VASP's stress for its cutoff."}, "notes": ["VASP strained the relaxed crystal, in revTPSS."], "structure": {"cell": {"a": 5.675}, "sites": [["Ga", "4a", 0, 0, 0], ["As", "4c", 0.25, 0.25, 0.25]], "relaxed_in": "revTPSS", "starting_structure": "a measured one from the Crystallography Open Database"}, "values": {"bulk_modulus_in_GPa": 67, "shear_modulus_in_GPa": 42, "Young's_modulus_in_GPa": 105}, "notes_on_the_results": {"notes": ["Elastic constants in GPa (atoms relaxed under strains of about 1%): C₁₁ = 106, C₁₂ = 47.2, C₄₄ = 54.0.", "A polycrystal, by Hill's mean: bulk modulus 66.9 GPa, shear modulus 42.3 GPa, Young's modulus 105 GPa, Poisson's ratio 0.24."]}, "run_times": {"this_calculation": ["The learned potential PET-OMat, finite-difference Hessian to precondition DFT's relaxation, 2 runs (2 atoms): 9 s each on 4 vCPUs (AMD EPYC).", "VASP, revTPSS relaxation in a fixed cell for the elastic constants, 2 runs (2 atoms, 10×10×10 k-mesh, 3 steps): 78 s to 1.9 min each on 16 vCPUs.", "Together these used 52 vCPU-minutes."]}}